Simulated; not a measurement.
{"formula": "LiNb10O18", "space_group": "P2_1/c", "property": "surface energy and work function", "of": {"face": "(0 1 1)", "terminations": ["half a plane of Li2O2, with NbO4 at 0.58 Å beneath it as cut", "half a plane of Li2O2, with NbO4 at 0.58 Å beneath it as cut"]}, "method": {"name": "r²SCAN on a slab", "program": "dft", "known_error": "In our r²SCAN tests, work functions were 0.2 eV too low on average and up to 0.7 (37 faces of 16 crystals), and five elements' mean surface energies within 21% of measurement; compounds' are untested."}, "notes": ["The surface stress is rough: in our test on one face of a metal, it went from 0.8 to 1.9 N/m with the mesh and the thickness.", "The cut leaves half of one plane on each side, and a face that ends in a whole plane can have very different values.", "The cut breaks 13.2 Nb–O (2.03 to 2.21 Å) and 11.3 Li–O (2.74 to 3.05 Å) bonds per nm², for the two new faces together.", "The slab's two sides end in the same planes, but their atoms may lie differently, so its energy and stress are their means, and any pair of numbers has one for each.", "The slab is bare and stoichiometric. A learned potential (PET-OMat) chose its cut and starting positions, from which r²SCAN relaxed it, with its middle held. A reconstruction may have been missed, and no other thickness was tried."], "caution": "Some of these results are doubtful; see the notes after them.", "structure": {"cell": {"a": 7.895, "b": 9.393, "c": 10.229, "beta": 110.25}, "sites": [["Li", "2a", 0, 0, 0], ["Nb", "4e", 0.0065, 0.1154, 0.6704], ["Nb", "4e", 0.1762, 0.6259, 0.1252], ["Nb", "4e", 0.1979, 0.1251, 0.4823], ["Nb", "4e", 0.3927, 0.1104, 0.2695], ["Nb", "4e", 0.3856, 0.6388, 0.4414], ["O", "4e", 0.0118, 0.2391, 0.85], ["O", "4e", 0.1913, 0.7449, 0.4637], ["O", "4e", 0.2012, 0.0021, 0.3001], ["O", "4e", 0.1947, 0.5145, 0.3062], ["O", "4e", 0.2038, 0.2461, 0.1455], ["O", "4e", 0.4102, 0.0087, 0.0916], ["O", "4e", 0.3975, 0.5034, 0.1114], ["O", "4e", 0.4126, 0.7292, 0.2793], ["O", "4e", 0.4218, 0.2377, 0.4291]], "relaxed_in": "r²SCAN", "starting_structure": "a calculated one from the Materials Project", "slab": {"atoms": 116, "thickness_A": 13.4, "surface_cell": {"a": 7.89, "b": 13.89, "gamma": 75.2}}}, "values": {"mean_surface_energy_J_per_m2": null, "work_function_eV": [3.96, 3.88], "mean_tensile_surface_stress_averaged_over_directions_N_per_m": -0.1, "outer_atoms_move_out_from_slab_middle_A": [{"Li": -0.89, "O": 0.7}, {"O": 0.65, "Li": -0.74}]}, "ground_state": {"method": "r²SCAN", "program": "dft", "energy_above_hull_meV_per_atom": 32, "magnetic_order": "none", "kind_of_order_is_decided_in_this_method": false}, "notes_on_the_results": {"notes": ["Relaxed in a learned potential, the crystal would itself distort in this face's cell. That may have lowered the surface energy by up to 0.10 J/m², so it isn't given as a value. The slab's free planes may have distorted too, so its other values are less sure.", "Relaxing forms new Li–O bonds of 1.91 Å in place of severed ones.", "It moves O atoms by up to 1.7 Å, so the values are of a face that has rearranged, and may no longer end as it was cut.", "Another cut of this face gives 1.0 J/m², as the mean of its two sides.", "The remaining notes are on the crystal's structure and ground state.", "The magnetic order is undecided, since the lowest states are too close to rank with confidence.", "The ground state's Fermi level lies about 0.3 eV above a gap of about 0.4 eV, with 2 electrons between them for every 58 atoms."]}, "run_times": {"this_property": ["The learned potential PET-OMat, first guess at the structure, which DFT may not use (58 atoms): 11 s on 4 vCPUs (Intel Xeon).", "The learned potential PET-OMat, screening and relaxations of candidate slabs, 6 runs: from 9 s (at most 112 atoms) to 21 min (at most 200 atoms, 12 faces) on 16 vCPUs, summing to 27 min.", "r²SCAN relaxation in a fixed cell, 4 runs (116 atoms, cell with vacuum): from 7.8 min (15 k-points, 8 steps) to 14 min (20 k-points, 18 steps) on 16 vCPUs (Intel Xeon), summing to 48 min.", "r²SCAN single point, 7 runs: from 93 s (58 atoms, 280 k-points) to 12 min (116 atoms, 42 k-points, cell with vacuum) on 16 vCPUs, summing to 38 min.", "Together these used 30 vCPU-hours.", "These runs were for 4 cuts of its faces together."]}}